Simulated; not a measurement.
{"formula": "CsPrZnTe3", "space_group": "Cmcm", "property": "refractive index and optical absorption", "method": {"name": "r²SCAN+rVV10 by independent particles, moved to HSE06's gap, without excitons, local fields, phonons or spin–orbit coupling", "program": "our DFT code"}, "notes": ["If p, d or f levels of Te form a band edge, spin–orbit coupling mixes them, which can brighten a weak or forbidden transition, though not one that parity forbids, and can shrink the spread between polarisations. The 4f electrons of Pr are held in the core, so every transition from or to them is missing, and the real crystal can absorb light below these onsets.", "The onsets share the error of HSE06's gap. In our tests on six semiconductors with 4f electrons in the core, HSE06's gap was narrower than the measured one, mostly an edge of absorption, by 0.35 eV on average and by up to 0.6.", "The remaining notes are on the crystal's structure and ground state.", "Pr is calculated as trivalent, with its 4f electrons held in the core, so their moment and levels are left out. Its PAW file is pslibrary's, regenerated with an added f projector that was set by agreement with VASP.", "The gap in r²SCAN+rVV10 is typically 20 to 30% too narrow, by our tests.", "With spin–orbit coupling a gap in r²SCAN+rVV10 is usually too narrow, so it needn't be nearer the real one than the gap without.", "The ground state's values with spin–orbit coupling are our DFT code's without it, plus the changes that VASP finds in r²SCAN, since our DFT code can't add it with our PAW files that hold 4f electrons in the core."], "caution": "Some of these results are doubtful; see the notes after them.", "structure": {"cell": {"a": 4.498, "b": 16.671, "c": 12.006}, "sites": [["Cs", "4c", 0, 0.2576, 0.25], ["Pr", "4a", 0, 0, 0], ["Zn", "4c", 0, 0.5409, 0.25], ["Te", "4c", 0, 0.9417, 0.25], ["Te", "8f", 0, 0.3729, 0.565]], "relaxed_in": "r²SCAN+rVV10", "starting_structure": "a measured one from the Crystallography Open Database"}, "values": {"refractive_index_at_long_wavelengths": 2.54, "electronic_permittivity": 6.46, "refractive_index_at_589_nm": 2.89, "refractive_index_at_589_nm_by_polarisation": {"along a": 3.08, "along b": 2.66, "along c": 2.93}, "birefringence_at_long_wavelengths": 0.175, "birefringence_at_589_nm": 0.416, "abbe_number": null, "onset_of_direct_absorption_at_1_per_μm_eV": 2.18, "onset_above_band_gap_eV": 0.18, "onset_of_direct_absorption_at_10_per_μm_eV": 2.67, "direct_absorption_at_589_nm_per_μm": 0.048, "efficiency_of_an_ideal_solar_cell_0.5_μm_thick_by_direct_absorption_percent": 17.0}, "ground_state": {"method": "r²SCAN+rVV10", "program": "our DFT code", "energy_above_hull_meV_per_atom": 0, "magnetic_order_without_4f_moments": "none"}, "notes_on_the_results": {"notes": ["Every transition is moved up by 0.40 eV, which makes the least direct gap 2.06 eV, as in HSE06. The band gap in HSE06 is 2.01 eV, and without phonons nothing is absorbed between the two.", "The transition across r²SCAN+rVV10's least direct gap, at Γ, is weak: its Kane energy 2|p|²/m is 0.01 eV, as a mean over polarisations (0.03 along a, 0.00 along b and 0.00 along c). The first transition at that point whose mean Kane energy is 1 eV or more lies 0.34 eV higher.", "Some polarisation reaches 1 per μm at 2.15 eV, and at 2.41 eV all of them do, a spread of 0.25 eV. By axis, it is first reached at 2.15 eV along a, 2.41 eV along b and 2.30 eV along c.", "Up to 9 eV, the mean ε₂, smoothed, has peaks of 8.9 at 3.6 eV, 9.1 at 5.1 eV and 9.3 at 6.0 eV.", "Light of 589 nm lies above the direct gap, so the index there is the real part of a complex one, which we haven't tested and which can change fast with the wavelength. The mean index rises by 0.3336 from 656 to 486 nm, for an Abbe number of 5.7, which doesn't count, since the crystal absorbs at or near those wavelengths.", "Sunlight (AM1.5G) offers 14.4 mA/cm² above the band gap of 2.01 eV, of which a film 500 nm thick on a mirror, with no reflection at its front, absorbs 10.8 by direct transitions. With only the radiative loss of a perfect absorber with that gap, a film's efficiency would be 17.0%.", "Spin–orbit coupling, which is left out, narrows the least direct gap by an estimated 0.22 eV, and may move the onsets by as much. The absorption at 589 nm could then be much stronger.", "The remaining notes are on the crystal's structure and ground state.", "The ground state's band edges weren't searched for again with spin–orbit coupling, so its gap with that may be too wide."], "on_the_method": {"known_error": "We have no test with 4f electrons held in the core, and in our tests on 54 other crystals with direct gaps over 1.2 eV, it missed the refractive index measured below the gap by 3% on average."}}, "run_times": {"this_property": ["Our DFT code, HSE06 single point with band energies (12 atoms, 24 k-points, bands at 3 k-points): 3.0 min on 16 vCPUs (AMD EPYC).", "Our DFT code, r²SCAN+rVV10 single point with independent-particle optics, 2 runs (12 atoms, 40 k-points): 35 s (1 k-point for the optics, 36 empty bands) and 7.6 min (86 empty bands) on 4 vCPUs (AMD EPYC).", "Together these used 81 vCPU-minutes."]}}